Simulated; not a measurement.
{"material": "amorphous SiO₂/largely crystalline HfO₂ with an oxide layer of 75% Mo and 25% Ge", "family": "dipole layers between amorphous silica and largely crystalline hafnia", "design": {"dopant": "Ge", "codopant": "Mo", "share": 75}, "added_cations_1e14_per_cm2": {"Ge": 1.81, "Mo": 5.44}, "method": "Learned potentials made this structure. NEP89 quenched the two films, and PET-MAD relaxed them, and then, with every mass set to 25 u, melted the middle of the stack at 5000 K, held it at 3200 K for 4.5 ps, cooled it to 1400 K in 9 ps and then to 100 K, and relaxed it. r²SCAN at 500 eV (PAW, Γ point, dipole correction) then relaxed it for up to 12 steps, towards 0.12 eV/Å. Atoms tagged 0 stayed where the potentials put them, and those tagged 2 moved as one body. The undoped stacks' and crystalline oxides' values were calculated beforehand in the DFT code, with the same PAW files. A threshold shift is the vacuum step of a blank, which is the same stack with a layer of HfO₂, less this stack's.", "check_against_measurements": "This method missed its check: for six elements, differences between mean shifts were 0.32 V off, where 0.25 was allowed and predicting no change gives 0.44. That supports a large change's direction, and not its size. The other quantities are unchecked. No measured shift was compared for Ge. No measured shift was compared for Mo.", "limits": "There is no silicon channel, gate metal or fixed charge, and the layer was put at the interface by hand. The potentials have no explicit long-range electrostatics. PET-MAD's energies favour large dipoles more than r²SCAN's do, so it probably exaggerates differences between layers. The slab's free faces can set its gap. The melt's height is fixed by an assumed volume for each oxide, which the added thickness mostly repeats.", "note": "This is one small glass. Its step scatters from glass to glass by 0.6 to 1.2 V, depending on the layer, so only the mean of many is a prediction. A state's shares are as the DFT code divides it among the atoms, and another division would give other shares.", "zero_of_the_shifts": "The blank only adds HfO₂ to HfO₂, which should shift nothing, yet its vacuum step lies 0.26 ± 0.05 V from that of the stack with no layer, for an unknown cause. So the zero of these shifts is unsure by about that much, and those from the blank were mostly more negative than the measured ones. This layer's mean shift is negative from the blank and positive from the stack with no layer, so the calculation doesn't show which way it moves a threshold.", "threshold_shift_of_all_cells_V": {"mean": -0.179, "standard_error": 0.084, "cells": 123, "mean_from_the_stack_with_no_layer": 0.086}, "r2SCAN": {"vacuum_step_hafnia_less_silica_eV": -0.95, "slab_gap_eV": 2.34, "highest_filled_state_shares": {"Si": 0.0, "O": 0.94, "Hf": 0.05, "Ge": 0.0, "Mo": 0.0}, "lowest_empty_state_shares": {"Si": 0.01, "O": 0.4, "Hf": 0.03, "Ge": 0.0, "Mo": 0.56}, "threshold_shift_V": -0.834, "largest_force_left_eV_per_angstrom": 0.085, "dopants": {"Ge": {"effective_coordination_number": 3.96, "oxygen_bond_angstrom": 1.744, "share_of_its_oxygens_on_Si": 0.25, "share_of_its_oxygens_on_Hf": 0.5}, "Mo": {"effective_coordination_number": 4.44, "oxygen_bond_angstrom": 1.826, "share_of_its_oxygens_on_Si": 0.17, "share_of_its_oxygens_on_Hf": 0.59}}, "Si_O_Si_bridges": 44, "oxygens_on_one_Si": 8, "O_O_bonds": 0}, "structure_from_the_learned_potentials": {"cell_angstrom": [10.5, 10.5, 30.0], "elements": "Si Si Si O O Si O Si O O O O O Si O Si O Si O O O Si O O Si O O O O O Si Si Si O Si Si O Si O O O O Si O Si O O O O O Si Si O O O Si Si O O O Si O O Si O O O O O O O O O O Hf O Hf Hf Hf O O Hf O O O O O O Hf Hf O Hf Hf O O Hf Hf O O Hf Hf Hf O O O Hf O Hf O Hf Hf O O O O O Hf O O Hf O O O O O O O O O O Hf O O O O O Hf O O Hf O O O Hf O O Ge Mo Mo Mo O Mo O O O O O O O Ge Mo O Mo O O O O O O O O O O O", "tags": "011111111000010101011101111100100011001111100111110000000001000010010111211122221121122112212122121221212111221211121122111121211211222121222221111111111111111111111111111111", "positions_angstrom": [[6.223, 4.49, 6.37], [6.97, 3.139, 9.109], [7.62, 0.39, 8.988], [3.465, 2.79, 12.006], [10.372, 5.025, 18.796], [1.629, 5.796, 9.931], [1.265, 4.861, 8.697], [8.136, 9.921, 14.874], [7.69, 9.21, 16.254], [4.187, 0.811, 5.719], [7.568, 8.087, 5.821], [6.368, 3.982, 7.898], [7.666, 4.291, 5.622], [4.868, 6.84, 11.99], [9.73, 7.758, 7.302], [3.951, 1.259, 11.726], [4.166, 2.169, 7.913], [6.711, 1.59, 11.436], [9.373, 4.705, 7.556], [8.878, 5.17, 12.191], [3.088, 0.201, 12.57], [2.606, 9.159, 12.531], [4.89, 8.663, 6.174], [0.533, 7.592, 15.975], [7.269, 8.366, 12.464], [7.381, 4.159, 10.269], [7.209, 9.563, 13.552], [7.616, 0.517, 10.625], [3.679, 10.112, 8.013], [10.27, 10.38, 7.03], [6.716, 7.413, 9.793], [9.988, 9.17, 8.043], [6.169, 7.696, 6.63], [6.127, 0.39, 8.194], [8.606, 5.122, 10.605], [3.11, 4.337, 12.306], [9.416, 6.224, 5.272], [9.2, 7.764, 5.767], [9.809, 4.123, 10.051], [2.115, 4.894, 11.17], [3.732, 7.986, 12.328], [0.403, 6.868, 10.308], [1.421, 8.146, 9.936], [8.571, 9.499, 8.72], [10.389, 3.931, 8.569], [8.082, 6.506, 9.908], [8.057, 1.976, 8.591], [5.965, 2.32, 10.123], [2.634, 7.075, 9.58], [6.931, 8.636, 10.88], [9.216, 4.729, 5.926], [3.746, 9.859, 6.392], [6.428, 7.874, 8.253], [5.076, 3.48, 5.764], [2.205, 9.547, 5.852], [0.645, 10.102, 5.696], [0.906, 2.618, 6.027], [0.977, 9.071, 8.664], [0.717, 1.18, 5.224], [5.375, 6.715, 10.436], [3.995, 2.358, 6.293], [5.842, 6.102, 6.331], [2.51, 2.918, 5.901], [4.596, 0.791, 8.676], [3.96, 0.786, 10.177], [0.59, 2.769, 7.647], [10.373, 3.712, 5.35], [9.577, 3.324, 14.201], [10.183, 8.895, 5.001], [8.786, 7.812, 12.522], [5.46, 1.061, 12.289], [4.366, 5.353, 12.403], [9.814, 4.635, 23.177], [6.883, 4.124, 14.66], [6.086, 7.64, 20.906], [0.047, 1.769, 18.88], [1.066, 0.5, 23.47], [6.314, 8.409, 24.567], [2.81, 3.162, 24.569], [6.314, 9.882, 23.177], [2.921, 6.097, 19.073], [7.569, 5.375, 16.34], [6.314, 1.91, 22.984], [0.836, 0.634, 21.352], [6.059, 6.622, 16.552], [4.562, 1.865, 24.942], [1.064, 1.87, 24.942], [4.495, 0.896, 21.387], [5.33, 4.762, 19.856], [9.814, 3.164, 24.569], [2.816, 9.885, 23.183], [9.959, 8.795, 21.107], [6.311, 3.161, 24.568], [8.351, 6.621, 17.898], [1.064, 7.118, 24.942], [9.817, 8.413, 24.571], [2.683, 1.758, 20.888], [2.814, 1.913, 22.984], [0.72, 4.813, 15.992], [4.564, 0.498, 23.468], [4.562, 5.747, 23.462], [7.028, 8.15, 17.797], [6.317, 7.159, 22.98], [5.005, 8.846, 17.18], [8.06, 1.866, 24.94], [0.734, 0.07, 18.328], [0.552, 6.46, 13.582], [1.72, 4.55, 19.681], [8.065, 7.116, 24.936], [1.063, 5.752, 23.466], [6.386, 1.278, 20.723], [1.06, 4.312, 24.995], [7.918, 1.675, 19.21], [8.636, 6.217, 14.937], [7.882, 1.046, 15.019], [4.563, 4.307, 24.99], [9.798, 1.986, 20.694], [10.26, 10.388, 16.601], [9.82, 1.915, 22.985], [2.815, 8.411, 24.569], [7.137, 5.796, 20.726], [2.377, 3.378, 17.792], [1.284, 8.496, 21.175], [6.144, 3.142, 20.544], [8.062, 4.308, 24.991], [4.656, 4.729, 17.826], [9.816, 9.885, 23.182], [8.238, 0.594, 21.4], [5.553, 6.903, 19.04], [6.313, 4.632, 23.177], [2.866, 7.383, 20.778], [5.325, 0.204, 19.09], [4.566, 7.114, 24.936], [2.813, 7.162, 22.982], [9.825, 7.164, 22.983], [3.526, 3.492, 20.159], [8.063, 5.747, 23.464], [9.385, 6.918, 20.443], [2.811, 4.635, 23.18], [8.064, 0.497, 23.469], [4.566, 9.555, 24.994], [8.063, 9.557, 24.994], [1.066, 9.561, 24.999], [4.116, 6.888, 17.571], [3.161, 8.485, 18.731], [1.062, 3.093, 20.913], [7.431, 2.761, 17.966], [4.005, 10.144, 18.107], [1.61, 5.715, 14.922], [8.002, 2.774, 14.336], [4.428, 8.577, 21.178], [8.81, 5.446, 19.61], [3.797, 1.051, 16.996], [2.982, 6.476, 15.832], [1.628, 9.058, 11.24], [2.072, 9.711, 16.731], [8.258, 3.287, 16.512], [9.673, 9.538, 14.438], [7.624, 2.376, 12.524], [9.3, 6.394, 13.358], [0.754, 9.236, 15.516], [2.34, 4.487, 13.754], [4.001, 3.072, 17.124], [10.011, 9.444, 19.303], [1.838, 9.017, 13.963], [5.771, 2.416, 17.583], [7.247, 8.766, 19.739], [4.545, 5.947, 21.32], [8.964, 3.944, 20.606], [1.488, 5.785, 21.23], [2.615, 0.478, 19.245], [6.169, 7.229, 12.893], [3.959, 3.415, 15.486], [7.308, 4.5, 18.5]]}, "structure_after_r2SCAN": {"cell_angstrom": [10.5, 10.5, 30.0], "elements": "Si Si Si O O Si O Si O O O O O Si O Si O Si O O O Si O O Si O O O O O Si Si Si O Si Si O Si O O O O Si O Si O O O O O Si Si O O O Si Si O O O Si O O Si O O O O O O O O O O Hf O Hf Hf Hf O O Hf O O O O O O Hf Hf O Hf Hf O O Hf Hf O O Hf Hf Hf O O O Hf O Hf O Hf Hf O O O O O Hf O O Hf O O O O O O O O O O Hf O O O O O Hf O O Hf O O O Hf O O Ge Mo Mo Mo O Mo O O O O O O O Ge Mo O Mo O O O O O O O O O O O", "tags": "011111111000010101011101111100100011001111100111110000000001000010010111211122221121122112212122121221212111221211121122111121211211222121222221111111111111111111111111111111", "positions_angstrom": [[6.223, 4.49, 6.37], [6.981, 3.13, 9.094], [7.618, 0.376, 8.965], [3.467, 2.713, 11.957], [10.616, 4.889, 18.498], [1.719, 5.786, 9.874], [1.256, 4.868, 8.665], [8.34, 9.813, 14.696], [7.92, 9.164, 16.102], [4.187, 0.811, 5.719], [7.568, 8.087, 5.821], [6.368, 3.982, 7.898], [7.666, 4.291, 5.622], [5.005, 6.686, 11.947], [9.73, 7.758, 7.302], [4.048, 1.218, 11.741], [4.166, 2.169, 7.913], [6.782, 1.575, 11.398], [9.373, 4.705, 7.556], [8.906, 5.15, 12.136], [3.278, 0.09, 12.586], [2.812, 9.06, 12.417], [4.89, 8.663, 6.174], [0.692, 7.439, 15.842], [7.342, 8.28, 12.366], [7.379, 4.164, 10.241], [7.308, 9.462, 13.46], [7.601, 0.441, 10.593], [3.679, 10.112, 8.013], [10.27, 10.38, 7.03], [6.75, 7.338, 9.748], [9.988, 9.17, 8.043], [6.169, 7.696, 6.63], [6.127, 0.39, 8.194], [8.624, 5.094, 10.563], [3.17, 4.267, 12.261], [9.416, 6.224, 5.272], [9.2, 7.764, 5.767], [9.814, 4.068, 10.043], [2.265, 4.876, 11.075], [3.906, 7.877, 12.214], [0.519, 6.859, 10.323], [1.51, 8.125, 9.873], [8.571, 9.499, 8.72], [10.389, 3.931, 8.569], [8.151, 6.48, 9.827], [8.068, 1.963, 8.585], [5.997, 2.307, 10.113], [2.694, 7.057, 9.435], [6.894, 8.571, 10.822], [9.216, 4.729, 5.926], [3.746, 9.859, 6.392], [6.428, 7.874, 8.253], [5.076, 3.48, 5.764], [2.205, 9.547, 5.852], [0.645, 10.102, 5.696], [0.906, 2.618, 6.027], [0.977, 9.071, 8.664], [0.717, 1.18, 5.224], [5.47, 6.535, 10.385], [3.995, 2.358, 6.293], [5.842, 6.102, 6.331], [2.51, 2.918, 5.901], [4.596, 0.791, 8.676], [4.04, 0.733, 10.196], [0.59, 2.769, 7.647], [10.373, 3.712, 5.35], [9.896, 3.229, 13.91], [10.183, 8.895, 5.001], [8.879, 7.787, 12.307], [5.557, 1.126, 12.322], [4.458, 5.236, 12.414], [10.087, 4.409, 22.825], [7.181, 4.05, 14.422], [6.32, 7.421, 20.597], [0.349, 1.717, 18.57], [1.338, 0.274, 23.118], [6.587, 8.182, 24.215], [3.083, 2.935, 24.217], [6.587, 9.656, 22.826], [3.219, 5.822, 18.752], [7.757, 5.231, 16.089], [6.586, 1.683, 22.632], [1.095, 0.418, 20.99], [6.266, 6.479, 16.246], [4.835, 1.639, 24.59], [1.336, 1.644, 24.59], [4.769, 0.678, 21.03], [5.563, 4.519, 19.496], [10.086, 2.937, 24.217], [3.088, 9.659, 22.831], [10.226, 8.648, 20.748], [6.583, 2.934, 24.217], [8.539, 6.479, 17.648], [1.336, 6.892, 24.591], [10.09, 8.186, 24.219], [2.959, 1.547, 20.554], [3.087, 1.686, 22.632], [0.715, 4.731, 15.857], [4.836, 0.272, 23.117], [4.834, 5.52, 23.11], [7.226, 8.01, 17.549], [6.59, 6.932, 22.628], [5.221, 8.658, 16.827], [8.332, 1.639, 24.588], [0.967, -0.006, 18.031], [0.67, 6.417, 13.393], [1.948, 4.324, 19.339], [8.337, 6.889, 24.584], [1.336, 5.525, 23.114], [6.66, 1.01, 20.335], [1.332, 4.086, 24.644], [8.198, 1.448, 18.841], [8.808, 6.253, 14.797], [8.226, 0.945, 14.756], [4.835, 4.08, 24.638], [10.051, 1.837, 20.386], [10.536, 10.389, 16.272], [10.092, 1.688, 22.634], [3.087, 8.184, 24.217], [7.412, 5.575, 20.415], [2.672, 3.209, 17.351], [1.541, 8.293, 20.79], [6.371, 2.868, 20.121], [8.335, 4.081, 24.64], [4.963, 4.508, 17.445], [10.089, 9.658, 22.83], [8.52, 0.386, 21.052], [5.814, 6.703, 18.728], [6.586, 4.406, 22.825], [3.115, 7.161, 20.428], [5.548, 0.008, 18.704], [4.838, 6.887, 24.584], [3.085, 6.936, 22.63], [10.097, 6.938, 22.631], [3.774, 3.255, 19.77], [8.335, 5.521, 23.113], [9.626, 6.784, 20.107], [3.083, 4.408, 22.828], [8.336, 0.27, 23.117], [4.838, 9.329, 24.642], [8.335, 9.33, 24.643], [1.339, 9.334, 24.647], [4.36, 6.685, 17.255], [3.434, 8.255, 18.427], [1.352, 2.898, 20.632], [7.699, 2.566, 17.633], [4.212, 9.94, 17.738], [1.624, 5.647, 14.813], [8.326, 2.699, 14.145], [4.674, 8.351, 20.87], [9.044, 5.294, 19.297], [4.043, 0.866, 16.627], [3.108, 6.287, 15.628], [1.832, 9.05, 11.137], [2.287, 9.531, 16.503], [8.588, 3.139, 16.225], [9.834, 9.288, 14.252], [7.829, 2.325, 12.364], [9.422, 6.418, 13.207], [0.932, 9.073, 15.308], [2.334, 4.387, 13.663], [4.288, 2.871, 16.695], [10.231, 9.343, 18.952], [2.015, 8.817, 13.813], [6.079, 2.208, 17.119], [7.44, 8.64, 19.474], [4.821, 5.715, 20.975], [9.235, 3.75, 20.273], [1.748, 5.57, 20.875], [2.869, 0.281, 18.908], [6.318, 7.082, 12.826], [4.267, 3.204, 15.051], [7.555, 4.298, 18.18]]}, "run_times": ["melt and quench of 2 cells with the learned potential PET-MAD, 64 runs (174 atoms): 3,781 to 7,024 s each on 4 vCPUs (AMD EPYC, Intel Xeon).", "r²SCAN relaxation, 128 runs (174 atoms): 132 to 1,080 s each on 16 vCPUs (AMD EPYC, Intel Xeon).", "HSE06 single point, 3 runs (174 atoms): 662 to 1,084 s each on 16 vCPUs (AMD EPYC, Intel Xeon)."]}